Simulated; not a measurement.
{"formula": "DyAl3C3", "space_group": "P6_3/mmc", "property": "orbital make-up of the electronic states", "method": {"name": "r²SCAN, with Löwdin's projections of the states", "program": "our DFT code", "known_error": "In our tests on 61 crystals, our DFT code and VASP agreed within 0.05 eV on a centre and 1 point on a share nine times in ten, but another choice of orbitals often changes a share by 10 to 60% of itself, and typically moves a centre by 0.1 eV, or by 0.3 for an early metal's d and 0.7 for a metal's p."}, "notes": ["Our DFT code projects the states on free atoms' orbitals, made orthogonal by Löwdin's method, and our own script averages over energy, so counts and shares are approximate.", "A shell's centre is the mean energy of the middle 80% of its filled states, over all its element's atoms, and its marks are the means around their 10% and 90% points. Its count includes its share of the bonds, so a formally empty shell has one too.", "Energies are from the valence-band top, and states are counted down to −17 eV. A shell may have gaps between its marks, so its centre is a mean and needn't be a level. Weight in a distant band can pull a mark far out, and the centre too.", "The shares of the highest filled and the lowest empty state are means over any states that are degenerate with them. Those within 0.3 eV can differ, since a flatter band nearby can outweigh that state.", "The rest of the states lies in shells that aren't named, such as most elements' outer s, or in no orbital, as between the atoms. Most metals' empty p shells aren't projected on, so their neighbours' counts and shares take in part of that weight.", "The d shell of Dy is wide enough to take in part of the neighbours' states, so its weight in the filled states can be too high.", "The remaining notes are on the crystal's structure and ground state.", "Dy is calculated as trivalent, with its 4f electrons held in the core, so their moment and levels are left out. Its PAW file is pslibrary's, regenerated with an added f projector that was set by agreement with VASP."], "caution": "The crystal's structure or ground state is in some doubt; see the notes after the results.", "values": {"filled_shells": {"Dy 5d": {"electrons_per_atom": 2.0, "centre_eV": null, "lower_mark_eV": null, "upper_mark_eV": -1.4}, "Al 3p": {"electrons_per_atom": 1.5, "centre_eV": null, "lower_mark_eV": null, "upper_mark_eV": -1.9}, "C 2p": {"electrons_per_atom": 3.7, "centre_eV": -2.96, "lower_mark_eV": -5.8, "upper_mark_eV": -1.1}}, "shares_within_0.3_eV_of_the_valence_band_top_percent": {"C 2p": 90, "Al 3p": 2, "Dy 5d": 2, "the rest": 5}, "shares_within_0.3_eV_of_the_conduction_band_bottom_percent": {"Dy 5d": 58, "C 2p": 16, "Al 3p": 11, "the rest": 15}, "shares_of_the_highest_filled_state_percent": {"C 2p": 95, "the rest": 5}, "shares_of_the_lowest_empty_state_percent": {"Dy 5d": 60, "C 2p": 12, "Al 3p": 11, "the rest": 17}}, "structure": {"cell": {"a": 3.419, "c": 17.266}, "sites": [["Dy", "2a", 0, 0, 0], ["Al", "2c", "1/3", "2/3", 0.25], ["Al", "4f", "1/3", "2/3", 0.6341], ["C", "2d", "1/3", "2/3", 0.75], ["C", "4f", "1/3", "2/3", 0.0933]], "relaxed_in": "r²SCAN", "starting_structure": "a calculated one from the Materials Project"}, "ground_state": {"method": "r²SCAN", "program": "our DFT code", "energy_above_hull_meV_per_atom": 0, "magnetic_order_without_4f_moments": "none"}, "notes_on_the_results": {"notes": ["Part of Dy 5d lies far down, among the s bands, which pull its lower mark down to −10.3 eV, and can pull its centre too, which comes out at −3.86 eV, so neither is given as a value.", "Part of Al 3p lies far down, among the s bands, which pull its lower mark down to −12.1 eV, and can pull its centre too, which comes out at −6.19 eV, so neither is given as a value.", "The remaining notes are on the crystal's structure and ground state.", "In r²SCAN, a gap as narrow as this crystal's is often half the real one, or less."]}, "run_times": {"this_property": ["Our DFT code, r²SCAN single point with density of states (14 atoms, 300 k-points, 1,444-point k-mesh for the density of states): 8 s on 16 vCPUs (AMD EPYC)."]}}